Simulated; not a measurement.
{"formula": "KLi6BiO6", "space_group": "R-3m", "property": "large polarons", "method": {"name": "r²SCAN, by Fröhlich's model and Feynman's solution of it, from the band masses, the Born charges and the vibrations at Γ", "program": "dft", "known_error": "In our tests on six simple semiconductors and halides, the electrons' coupling lay within 20% of the value that follows from measurements in five (listed by Devreese, arXiv:cond-mat/0004497) and was half of it in CuCl (whose measured phonon we took from memory), and holes, edges of d or f bands and compounds of Pb, Bi or Po weren't tested."}, "notes": ["Spin–orbit coupling is left out. Where an edge is made of the levels of Bi, other than s levels, it can change that carrier's mass severalfold, and the other values change with the mass.", "Masses are in electron masses, at the polar phonons' energy from each band edge, and α is the Fröhlich coupling. The model leaves out short-range forces, which can trap a carrier whatever its α.", "Here k is in the reciprocal vectors of the cell that is given.", "The remaining notes are on the crystal's structure and ground state.", "The gap in r²SCAN is typically 20 to 30% too narrow, by our tests."], "values": {"electron_frohlich_coupling": 2.24, "electron_polaron_binding_meV": 135, "electron_polaron_mass_m_e": 0.85, "hole_frohlich_coupling": null, "hole_polaron_binding_meV": null, "hole_polaron_mass_m_e": null, "mean_longitudinal_polar_phonon_meV": 59}, "structure": {"cell": {"a": 8.399, "c": 7.287}, "sites": [["K", "3a", 0, 0, 0], ["Li", "18g", 0.3448, 0, 0.5], ["Bi", "3b", 0, 0, 0.5], ["O", "18h", 0.1237, 0.8763, 0.6557]], "relaxed_in": "r²SCAN", "starting_structure": "a measured one from the Crystallography Open Database"}, "ground_state": {"method": "r²SCAN", "program": "dft", "energy_above_hull_meV_per_atom": 0, "magnetic_order": "none"}, "notes_on_the_results": {"notes": ["ε∞ is 3.42 and ε₀ is 9.49, and 1/ε∞ − 1/ε₀, as a mean over directions, is 0.187. The longitudinal polar modes that screen most lie between 15 and 84 meV. One mean stands for them only roughly.", "Electrons, at Γ: the conductivity mass is 0.55, and α uses ⟨√m⟩² = 0.55. Summed over the polar modes, α is 2.24, and with a mean phonon of 59 meV the length √(ħ/2mω) is 10.9 Å. The polaron is bound by 135 meV, and its mass is 0.85.", "Holes, at Γ: the conductivity mass is 1.7, and α uses ⟨√m⟩² = 1.9. Summed over the polar modes, α is 4.14, and with a mean phonon of 58 meV the length √(ħ/2mω) is 5.9 Å. The polaron is bound by 256 meV, and its mass is 5.4. By direction and band, the masses run from about 1.3 to 4.4 or more, so one mass stands for them only roughly. So heavy a carrier, with so short a length, may really be a small polaron, which this model doesn't describe. None of these numbers for the holes counts as a value, since in r²SCAN another valley at a point near k = (0.5, 0, 0.5), or a flat stretch of the band, lies within 0.05 eV of their edge, and the model leaves that out."]}, "run_times": {"this_property": ["r²SCAN DFPT Γ-point phonons, permittivity and Born charges with their ground state (14 atoms, 100 k-points, further k-points of its own for the field's response): 21 s on 16 vCPUs (AMD EPYC).", "r²SCAN single point with band energies, 4 runs (14 atoms, 80 k-points): from 8 s to 10 s (both of those: bands at 32 k-points) on 4 vCPUs (AMD EPYC), summing to 37 s.", "Together these used 8.1 vCPU-minutes."]}}